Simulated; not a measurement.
{"formula": "NdCoGe2", "space_group": "Cmcm", "property": "magnetic moments under pressure", "method": {"name": "r²SCAN, from cells of slightly less and more volume with the shape and atoms relaxed, at 0 K", "program": "our DFT code", "known_error": "In our tests of r²SCAN on three strongly magnetic metals, the net moment's fall with pressure was within 12% of the measured one in two of them, but three times too small in YFe₂, and in 29 crystals whose d ln m/d ln V was 1 or more, another meta-GGA found no magnetic order in half, and typically differed by a factor of two in the rest; none of those tests used our PAW files with 4f in the core."}, "notes": ["The remaining notes are on the crystal's structure and ground state.", "Nd is calculated as trivalent, with its 4f electrons held in the core, so their moment and levels are left out. Its PAW file is pslibrary's, regenerated with an added f projector that was set by agreement with VASP."], "caution": "Some of these results are doubtful; see the notes after them.", "values": {"log_moment_slope_with_log_volume": 21.3, "hydrostatic_bulk_modulus_GPa": 92.5}, "structure": {"cell": {"a": 4.244, "b": 16.642, "c": 4.19}, "sites": [["Nd", "4c", 0, 0.1091, 0.25], ["Co", "4c", 0, 0.3178, 0.25], ["Ge", "4c", 0, 0.4548, 0.25], ["Ge", "4c", 0, 0.7499, 0.25]], "relaxed_in": "r²SCAN", "starting_structure": "a calculated one from the Materials Project"}, "ground_state": {"method": "r²SCAN", "program": "our DFT code", "energy_above_hull_meV_per_atom": 0, "magnetic_order_without_4f_moments": "antiferromagnetic"}, "notes_on_the_results": {"notes": ["With 2% less and more volume (steps of 0.02 in ln V), and the shape and atoms relaxed, in the same magnetic order, the pressure changes by +1.94 and −1.76 GPa, which is a bulk modulus of 92.5 GPa. Each 1% of volume changes a by 0.36%, b by 0.48% and c by 0.16%.", "The integral of the spin density's size, which is 0.22 μB per atom, changes by −53.18% when squeezed and by +32.19% when stretched, so d ln m/d ln V is 21.34.", "Its elastic constants give a hydrostatic bulk modulus of 98.4 GPa instead, so the modulus and any slopes are rough.", "The remaining notes are on the crystal's structure and ground state.", "Only some starts reach its moments, and DFT often gives such a metal moments that the real one lacks, so this one's may not be real."]}, "run_times": {"this_property": ["Our DFT code, r²SCAN relaxation in a fixed cell, 13 runs (16 atoms, 360 k-points, spin-polarised): from 1.7 min (2 steps) to 3.8 min (3 steps) on 16 vCPUs (AMD EPYC), summing to 32 min."]}}